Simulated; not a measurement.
{"step": "MoBr2* → MoBr* + Br*", "face": "tetragonal MoSi₂(112)", "about": "Part of a network of reactions for the thermal atomic layer deposition of MoSi2 on itself. The slab was cut from the crystal at rev-vdW-DF2's lattice (a = 3.215, c = 7.867 Å), and is 8.3 Å thick, with its lowest 57% of atoms held and Si outermost. In rev-vdW-DF2 it had the lowest surface energy of 19 endings of 9 low-index faces that aren't polar, each in its smallest cell, at chemical potentials midway between those of the film's equilibria with its two neighbouring solids. In rev-vdW-DF2's tests of this slab with Cl, CO and an adatom, a finer k-mesh than the energies' moved an energy of adsorption by up to 0.02 eV (1.8%), a wider cell (where the site was the same) by 0.03 eV (2.3%), and more held layers by 0.09 eV (7.4%), where the percentages are of those energies' mean size. Its outer atoms shift off their symmetric places, in patterns that lie within 0.02 eV a cell of one another. The film is taken to be this form of the crystal, though it may grow in another, or be amorphous.", "method": "Plane-wave PAW DFT in our DFT code. rev-vdW-DF2 made the structures and vibrations, from starts that learned potentials proposed, and r²SCAN+rVV10, optB88-vdW and RPBE are single points on those structures. optB88-vdW is close kin to rev-vdW-DF2, so their agreement shows little, and RPBE has no dispersion, so it binds large fragments too weakly. A star marks what is adsorbed. Each fragment is alone in its cell on a clean face, where a film that grows is crowded and rough. Energies are electronic, with no zero-point energy unless they say so. The slab is Mo24Si60, with its lowest 48 atoms held, in a cell of 1.24 nm² by 25 Å, with a dipole correction. Its k-mesh is 2×2 shifted for structures and 3×3 for energies, which are extrapolated from a Gaussian smearing of 0.2 eV. Each energy had a search for lower electronic states. rev-vdW-DF2's also tested for a magnet, and the other methods have spin only where it found one. Wavenumbers are with the slab held still, so by the reduced mass the stretch of a bond to one of its atoms is too low, by up to about half where that atom is much the lighter. Reactants and products are each at their lowest found, and apart, from runs that aren't among those timed here. Atoms count as bonded within 1.22 times the sum of their covalent radii plus 0.1 Å, and hollows of different stacking aren't told apart.", "search": "The learned potential PET-MAD began 18 scans and 40 guesses with the bonds half made, and refined the lowest, which it also tried at 24 other places. Another learned potential climbed from 32 copies of the lowest tops. DFT tried 3 of the lowest paths, and a lower one may exist. Moves between sites and conformers are taken to be faster than the step. One calculator jumped between all these structures, which is the likely cause of any warning on its trajectory's energy.", "known_errors": ["Against 15 barriers of small molecules on Ru, Rh, Ir and NiAl, derived from measurements (three are those of functionals that match molecular beams, one of them RPBE), the mean absolute error was 0.41 eV (46% of the mean size) in rev-vdW-DF2, 0.50 (55%) in r²SCAN+rVV10, 0.35 (39%) in optB88-vdW and 0.16 (18%) in RPBE. On average rev-vdW-DF2 put the 7 from the gas 0.56 eV (77%) too low, the 5 splittings on the surface 0.29 eV (31%) too low and the 3 recombinations 0.28 eV (22%) too high. In rev-vdW-DF2, 29 differences between them of over 0.2 eV (0.87 on average) were 58% off, and 86% had the right sign. So rev-vdW-DF2 missed our pass mark (0.2 eV and 25%, with differences under 50% off and 85% right in sign). RPBE met it. Trends between faces are barely tested. No measured case had a halogen, a precursor or a large ligand, or was on Mo or a silicide.", "In all 26 whole reactions that were checked against tabulated enthalpies (of metal halides, carbonyls and RuO₄), all four methods put the way from the gaseous precursor to the film too far uphill, by a mean 1.6 to 1.9 eV a molecule (47% to 57% of the mean size). Their spread doesn't show this error, and how it's shared among the steps is unknown.", "A random 162 steps were searched again on PET-MAD alone, about three times as hard and from another seed. In rev-vdW-DF2 its top was over 0.1 eV lower (about 14% of a typical barrier) in 24, and that much higher in 11. Only 10 of the lower ones were converged saddles that lead to the products, and those were at most 0.5 eV lower.", "As a test of the program alone, VASP made r²SCAN+rVV10 single points on the same structures for 1099 steps of smaller fragments without spin. Its barriers differed from our DFT code's by a mean 0.004 eV (0.6% of their mean size), and by at most 0.03."], "outcome": "The top is a saddle that was converged on DFT's forces, with a negative curvature along its mode. DFT relaxations from its two sides gave the structures before and after it. Those could stop at 0.05 eV/Å, so either may be a shelf and no true minimum.", "top_above_the_reactants_eV": {"rev-vdW-DF2": 0.53, "r²SCAN+rVV10": 0.64, "optB88-vdW": 0.51, "RPBE": 0.52, "range": "0.13 eV, 24% of their mean size (0.13 eV without RPBE)"}, "reaction_energy_eV": {"rev-vdW-DF2": -0.04, "r²SCAN+rVV10": 0.02, "optB88-vdW": -0.09, "RPBE": -0.21, "range": "0.23 eV, of values near zero (0.11 eV without RPBE)", "signs": "too near zero to tell"}, "rates": {"about": "By transition-state theory, at kT/h over the highest in free energy of the top and the two sides, with no tunnelling, diffusion or count of equivalent paths. Where two fragments meet, a constant is per site, and is to be multiplied by both coverages. The adsorbate's atoms vibrate harmonically on a rigid slab, with imaginary modes and those under 50 cm⁻¹ raised to that, which understates the entropy of what is loosely bound.", "°C": [200, 300, 400], "forward": {"rev-vdW-DF2_zero_point_change_to_the_top_eV": -0.01, "rev-vdW-DF2_prefactor_over_the_top_at_300_°C_per_s": "3.5e+12", "log10_rate_constant_per_s": {"rev-vdW-DF2": [7.0, 8.0, 8.7], "r²SCAN+rVV10": [5.8, 7.0, 7.8], "optB88-vdW": [7.2, 8.2, 8.8], "RPBE": [7.1, 8.0, 8.7], "range": [1.4, 1.2, 1.0], "range_without_RPBE": [1.4, 1.2, 1.0]}}, "backward": {"rev-vdW-DF2_zero_point_change_to_the_top_eV": -0.01, "rev-vdW-DF2_prefactor_over_the_top_at_300_°C_per_s": "1.9e+12", "log10_rate_constant_per_s": {"rev-vdW-DF2": [6.4, 7.4, 8.2], "r²SCAN+rVV10": [5.8, 6.9, 7.7], "optB88-vdW": [6.0, 7.1, 7.9], "RPBE": [4.6, 5.9, 6.9], "range": [1.8, 1.5, 1.3], "range_without_RPBE": [0.6, 0.5, 0.5]}}}, "in_rev-vdW-DF2": {"apart": {"MoBr2*": "Mo to 2 Mo and 5 Si; Br to 1 Si (×2)", "MoBr*": "Mo to 2 Mo and 5 Si", "Br*": "Br to 1 Si"}, "along_the_path": {"before": {"eV_against_the_top_on_the_structures_mesh": -0.36, "parting_Mo1–Br2_Å": 2.5, "bonded": "Mo to 2 Mo and 5 Si; Br to 1 Si"}, "top": {"eV_against_the_top_on_the_structures_mesh": 0.0, "parting_Mo1–Br2_Å": 3.16, "bonded": "Mo to 2 Mo and 5 Si; Br to 1 Si (×2)"}, "after": {"eV_against_the_top_on_the_structures_mesh": -0.49, "parting_Mo1–Br2_Å": 4.6, "bonded": "Mo to 2 Mo and 5 Si; Br to 1 Si"}}, "at_the_top": {"bonds_to_the_slab_Å": {"Mo1–Si(s)": [2.47, 2.51, 2.51, 2.52, 2.6], "Mo1–Mo(s)": [3.16, 3.2], "Br2–Si(s)": [2.55], "Br3–Si(s)": [2.52]}, "own_bonds_Å": {"Mo1–Br2": 3.16, "Mo1–Br3": 2.65}, "bader_charge_e": -0.69, "bader_charges_e": {"Mo1": 0.34, "Br2": -0.53, "Br3": -0.51}, "work_function_eV": {"clean": 4.58, "with_it": 4.92}, "d_band_centre_of_the_bonded_atoms_when_clean_eV": -0.28, "largest_move_of_a_slab_atom_Å": 0.28, "wavenumbers_cm-1": "45i 44 48 60 128 132 177 187 235", "structure_Å": "Mo1 0.00 0.00 0.73; Br2 2.67 0.57 2.33; Br3 -1.81 0.64 2.56; Si(s) -0.07 -0.01 -1.77; Mo(s) -0.87 2.43 -1.15; Mo(s) 2.36 -0.78 -1.22; Si(s) 1.52 1.54 -0.44; Si(s) -1.67 -1.60 -0.46; Si(s) -2.32 0.76 0.10; Si(s) 0.75 -2.29 0.03; Si(s) 3.92 0.84 0.12"}}, "run_times": ["a search for a fragment's poses with the learned potential PET-MAD (87 atoms): 571 s on 16 vCPUs (AMD EPYC).", "a search for a step's saddles with the learned potential PET-MAD (87 atoms): 1,408 s on 16 vCPUs (AMD EPYC).", "rev-vdW-DF2 search for a saddle and its ends in our DFT code, with the learned potential PET-MAD choosing the steps (87 atoms): 988 s on 16 vCPUs (AMD EPYC).", "rev-vdW-DF2 relaxation of a slab in our DFT code (84 atoms): 23 s on 16 vCPUs (AMD EPYC).", "rev-vdW-DF2 single point on a slab in our DFT code, with a search for lower electronic states, 3 runs (84 to 87 atoms): 16 to 257 s each on 16 vCPUs (AMD EPYC).", "r²SCAN+rVV10 single point on a slab in our DFT code, with a search for lower electronic states, 2 runs (84 to 87 atoms): 92 to 136 s each on 16 vCPUs (AMD EPYC).", "optB88-vdW single point on a slab in our DFT code, with a search for lower electronic states, 2 runs (84 to 87 atoms): 29 to 43 s each on 16 vCPUs (AMD EPYC).", "RPBE single point on a slab in our DFT code, with a search for lower electronic states, 2 runs (84 to 87 atoms): 41 to 47 s each on 16 vCPUs (AMD EPYC).", "searches for saddles and their ends with a learned potential, and not DFT (87 atoms): 7 s on one shared H100.", "rev-vdW-DF2 force constants of an adsorbate by finite differences in our DFT code (87 atoms): 254 s on 16 vCPUs (AMD EPYC)."]}